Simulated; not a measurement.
{"formula": "La3Pt", "space_group": "Pnma", "property": "plasma frequency and Fermi velocity", "method": {"name": "r²SCAN", "program": "The DFT code and BoltzTraP2 26.3.1", "known_error": "In our tests on 28 metals, its plasma frequencies missed the measured ones by 13% in the median and were mostly too high, most of all in the magnets Fe and FeSn, at 1.7 and 2.6 times the measured."}, "notes": ["BoltzTraP2 interpolated the bands from 9620 irreducible k-points. The sums over the Fermi surface are at 300 K, without spin–orbit coupling. The plasma frequency is Drude's, unscreened. All electrons are taken to have one mean free path λ, which isn't calculated. Correlations that make electrons heavier are left out."], "values": {"plasma_frequency_eV": 2.05, "rms_fermi_velocity_1e5_m_per_s": 2.53, "resistivity_times_mean_free_path_1e-16_ohm_m2": 31.6, "lowest_plasma_frequency_eV": 2.01, "highest_plasma_frequency_eV": 2.08, "resistivity_times_mean_free_path_along_best_axis_1e-16_ohm_m2": 30.1, "resistivity_times_mean_free_path_along_worst_axis_1e-16_ohm_m2": 33.4}, "structure": {"cell": {"a": 7.332, "b": 10.334, "c": 6.804}, "sites": [["La", "4c", 0.0259, 0.25, 0.1448], ["La", "8d", 0.1668, 0.0629, 0.6753], ["Pt", "4c", 0.3744, 0.25, 0.9298]], "relaxed_in": "r²SCAN", "starting_structure": "a calculated one from the Open Quantum Materials Database"}, "ground_state": {"method": "r²SCAN", "program": "dft", "energy_above_hull_meV_per_atom": 9, "magnetic_order": "none"}, "notes_on_the_results": {"notes": ["The plasma frequency is 2.08 eV along b, 2.07 along a and 2.01 along c, with a root mean square of 2.05. On their own k-mesh, these sums have 0.81 states per eV and atom at the Fermi level.", "The resistivity times λ is 30.1 × 10⁻¹⁶ Ω m² along b, 31.6 along a and 33.4 along c, with a harmonic mean of 31.6."]}, "run_times": {"this_property": ["r²SCAN single point with band energies, 27 runs (16 atoms, 90 k-points): from 15 s (bands at 36 k-points) to 5.4 min (bands at 875 k-points) on 16 vCPUs, summing to 42 min.", "BoltzTraP2, band interpolation and Boltzmann transport, 5 runs (16 atoms, 12 bands): from 3 s (36 irreducible k-points) to 13 s (1,267 irreducible k-points) on 4 vCPUs (Intel Xeon), summing to 29 s.", "BoltzTraP2, band interpolation and Boltzmann transport, 2 runs (16 atoms, 12 bands): 65 s (3,458 irreducible k-points) and 5.5 min (9,620 irreducible k-points) on 32 vCPUs.", "Together these used 15 vCPU-hours."]}}